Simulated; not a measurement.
{"formula": "Mg3PdAl3Si2", "space_group": "P-62m", "property": "electric field gradients and quadrupole couplings", "method": {"name": "r²SCAN", "program": "our DFT code", "known_error": "In our tests on 74 crystals, 83 quadrupole couplings of various elements lay typically 10% from the measured ones, and within 25% four times in five, though small ones can be far off."}, "notes": ["The gradients are for atoms at rest. Vzz is the tensor's principal value of largest size. A coupling is the size of eQVzz/h, for the isotope's tabulated quadrupole moment Q (Stone, IAEA, INDC(NDS)-0833, 2021).", "The gradient at Pd is what is left of large parts that cancel. In our repeats of gradients over 0.3 × 10²¹ V/m² that passed our other checks, our DFT code's and VASP's sizes differed by over a quarter at 3 of 36 sites of Pd and 12 of 55 of Pt."], "caution": "Some of these results are doubtful; see the notes after them.", "values": {"sites": {"Mg": {"Vzz_1e21_V_per_m2": -0.58, "asymmetry": 0.18, "isotope": "25Mg", "quadrupole_coupling_size_MHz": 2.79, "highest_NQR_line_MHz": 0.83}, "Pd": {"Vzz_1e21_V_per_m2": 5.54, "asymmetry": 0.0, "isotope": "105Pd", "quadrupole_coupling_size_MHz": 88.5, "highest_NQR_line_MHz": 26.5}, "Al": {"Vzz_1e21_V_per_m2": 0.76, "asymmetry": 0.29, "Vzz_axis": "at right angles to c", "isotope": "27Al", "quadrupole_coupling_size_MHz": 2.68, "highest_NQR_line_MHz": 0.791}, "Si": {"Vzz_1e21_V_per_m2": -0.64, "asymmetry": 0.0}}}, "structure": {"cell": {"a": 6.681, "c": 3.988}, "sites": [["Mg", "3f", 0.4071, 0, 0], ["Pd", "1a", 0, 0, 0], ["Al", "3g", 0.7514, 0, 0.5], ["Si", "2d", "1/3", "2/3", 0.5]], "relaxed_in": "r²SCAN", "starting_structure": "a calculated one from the Alexandria database"}, "ground_state": {"method": "r²SCAN", "program": "our DFT code", "energy_above_hull_meV_per_atom": 0, "magnetic_order": "none"}, "notes_on_the_results": {"notes": ["By Löwdin's projections, Al's p orbital along the axis of Vzz holds 0.78 electrons, and the two across it 0.89 each on average. These counts move charge from anions to cations, so they compare only between sites with like neighbours, and to about 0.03 electron. In our tests an imbalance of under 0.2 electron followed the gradient poorly.", "At Mg, Pd and Si, a coarser mesh of k-points may change the gradient by up to a quarter, or by 0.04 × 10²¹ V/m² where it is small."]}, "run_times": {"this_property": ["Our DFT code, r²SCAN single point with electric field gradients (9 atoms, 3,024 k-points): 11 s on 16 vCPUs (AMD EPYC).", "Our DFT code, r²SCAN single point with electric field gradients (9 atoms, 1,600 k-points): 20 s on 4 vCPUs (AMD EPYC).", "Our DFT code, r²SCAN single point (9 atoms, 768 k-points): 12 s on 4 vCPUs (AMD EPYC).", "Together these used 5.1 vCPU-minutes."]}}